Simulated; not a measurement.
{"formula": "BeCdGe2P4", "space_group": "I-4", "property": "point defect", "of": {"defect": "In on Cd's site"}, "method": {"name": "r²SCAN supercell at one k-point, searched from several starting structures in PBEsol, corrected for its size, and set against HSE06's band edges", "program": "VASP 6.6.1, with our DFT code for the band edges and the permittivity, and pydefect 0.10.1 for the correction"}, "notes": ["Charges from +1 to −1 were calculated, in a supercell of 48 atoms whose images lie 10.1 Å apart. There, at one mean-value k-point, away from Γ, VASP relaxed eleven defect structures with PBEsol, and then, with r²SCAN, the best at each charge that the defect held. A relaxation stops, often at its first step in the second functional, once it is predicted to gain under 4 meV more in the first or 8 meV in the second, and that gain is counted. One that runs out of steps may have up to 50 meV left. The size correction (after Kumagai and Oba) uses a static permittivity of 12.0 to 12.4 by axis.", "Only the nearest neighbours are listed, so longer bonds may be left out.", "The remaining notes are on the crystal's structure and ground state.", "The gap in r²SCAN is typically 20 to 30% too narrow, by our tests."], "caution": "Some of these results are doubtful; see the notes after them.", "structure": {"cell": {"a": 5.444, "c": 10.735}, "sites": [["Be", "2a", 0, 0, 0], ["Cd", "2c", 0, 0.5, 0.25], ["Ge", "2b", 0, 0, 0.5], ["Ge", "2d", 0, 0.5, 0.75], ["P", "8g", 0.2247, 0.2538, 0.8854]], "relaxed_in": "r²SCAN", "starting_structure": "a calculated one from the Open Quantum Materials Database"}, "values": {"host_band_gap_eV": 1.72, "stable_charges": [1, 0], "further_charges_may_be_stable": true, "transition_levels": [{"charges": "+1/0", "above_valence_band_eV": null, "below_conduction_band_eV": null}], "formation_energy_with_fermi_level_at_valence_band_top_eV": {"+1": -0.82, "0": null}, "formation_energy_with_fermi_level_in_mid_gap_eV": 0.04, "growth_for_these_energies": {"favours_the_defect": "most", "chemical_potentials_from_elements_at_0_K_eV": {"In": -0.71, "Cd": -0.59}, "in_equilibrium_with": ["the phases into which the crystal would decompose, in its place", "solid CdGeP₂ from the Materials Project", "solid GeP from the Materials Project", "solid InP from the Materials Project"]}}, "ground_state": {"method": "r²SCAN", "program": "our DFT code", "energy_above_hull_meV_per_atom": 44, "magnetic_order": "none"}, "notes_on_the_results": {"notes": ["Aligned by the mean electrostatic potential, HSE06's valence-band top lies 0.28 eV below r²SCAN's, and its conduction-band bottom 0.18 eV above r²SCAN's, whose gap is 1.26 eV with the supercell's settings. Unless it is said below, a deep level stays put while those edges move, so its depth changes by that edge's shift.", "The level (+1/0) isn't settled: at a charge of 0, the search for a trapped electron found only one that has at most a quarter of its orbital on any one atom, and whose depth this method can't give. It isn't known whether the defect can turn negative.", "At a charge of +1, it has 4 P at 2.49 Å, where Cd had 4 P at 2.50 Å.", "These energies put the crystal 44 meV per atom above its competing phases of other formulas, so it is taken as level with them, which narrows the chemical potentials' range or fixes them.", "At a charge of −1 the extra electrons spread widely from each of the search's usual starting structures that settled in PBEsol, whose conduction band lies too low. So four distorted starting structures were relaxed again at a k-point where that band lies 0.17 eV higher. None gave a settled structure with those electrons localised in the gap. A DX centre isn't ruled out.", "These further numbers aren't settled. By r²SCAN's own states, at +1, 0 and −1, (+1/0) lies 0.05 eV inside the conduction band. A carrier in a wide orbital is counted from its band edge there, and moves with it from r²SCAN to HSE06. The energy of an electron in a wide orbital depends on the cell. At its one k-point, the perfect crystal's lowest empty level lies 0.38 eV above the conduction-band bottom. At a charge of 0 the search for a trapped electron found one that is bound by 0.11 eV, but only 17% of it lies on its leading atom. The distortion that traps the electron costs 0.50 eV, so that its light would peak at 1.11 eV.", "These numbers aren't settled, and are only for information. With the Fermi level at the valence-band top, the formation energy came out at 0.87 eV or less at a charge of 0. A bound isn't a run's energy, but that of the next charge with a weakly bound carrier added.", "With the Fermi level at the valence-band top, the formation energy is 2.97 eV at a charge of −1. By these runs that charge is never stable, and in a larger cell the defect may not keep it.", "With the Fermi level less than 0.82 eV above the valence-band top its energy is below zero, so it would form until it had pushed the Fermi level back."], "on_the_method": {"known_error": "Twenty donors' levels were 0.15 eV from measured ones on average, but the seven deeper than 0.1 eV were 0.4 off and the worst 1.4; formation energies were 0.5 eV off for Schottky and Frenkel pairs, nearly all in halides, and a like calculation of neutral oxygen vacancies was 0.8 eV off."}}, "run_times": {"this_property": ["Our DFT code, r²SCAN single point (8 atoms, 75 k-points): 9 s on 4 vCPUs (Intel Xeon Platinum 8259CL).", "Our DFT code, HSE06 single point with band energies (8 atoms, 5×5×5 k-mesh, bands at 4 k-points): 77 s on 16 vCPUs (Intel Xeon).", "Our DFT code, r²SCAN single point with band energies (8 atoms, 128 k-points, bands at 4 k-points): 9 s on 4 vCPUs (Intel Xeon).", "Our DFT code, r²SCAN DFPT Γ-point phonons, permittivity and Born charges with their ground state (8 atoms, 5×5×5 k-mesh, further k-points of its own for the field's response): 23 s on 16 vCPUs (AMD EPYC).", "pydefect, finite-size charge corrections, 13 runs: 1 to 2 s each on 4 vCPUs (AMD EPYC), summing to 23 s.", "Its runs, timed or not, include those on the perfect crystal, and any on an element, but not those behind its hull of competing phases."]}}